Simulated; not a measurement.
{"formula": "BaInSi", "space_group": "Imma", "property": "plasma frequency and Fermi velocity", "method": {"name": "r²SCAN", "program": "The DFT code and BoltzTraP2 26.3.1", "known_error": "In our tests on 28 metals, its plasma frequencies missed the measured ones by 13% in the median and were mostly too high, most of all in the magnets Fe and FeSn, at 1.7 and 2.6 times the measured."}, "notes": ["BoltzTraP2 interpolated the bands from 1449 irreducible k-points. The sums over the Fermi surface are at 300 K, without spin–orbit coupling. The plasma frequency is Drude's, unscreened. All electrons are taken to have one mean free path λ, which isn't calculated. Correlations that make electrons heavier are left out."], "values": {"plasma_frequency_eV": 3.73, "rms_fermi_velocity_1e5_m_per_s": 6.71, "resistivity_times_mean_free_path_1e-16_ohm_m2": 24.5, "lowest_plasma_frequency_eV": 2.66, "highest_plasma_frequency_eV": 5.15, "resistivity_times_mean_free_path_along_best_axis_1e-16_ohm_m2": 13.1, "resistivity_times_mean_free_path_along_worst_axis_1e-16_ohm_m2": 46.1}, "structure": {"cell": {"a": 4.092, "b": 5.27, "c": 16.13}, "sites": [["Ba", "4e", 0, 0.25, 0.1413], ["In", "4e", 0, 0.25, 0.5436], ["Si", "4e", 0, 0.25, 0.71]], "relaxed_in": "r²SCAN", "starting_structure": "a calculated one from the Alexandria database"}, "ground_state": {"method": "r²SCAN", "program": "dft", "energy_above_hull_meV_per_atom": 53, "magnetic_order": "none"}, "notes_on_the_results": {"notes": ["The plasma frequency is 5.15 eV along a, 2.83 along c and 2.66 along b, with a root mean square of 3.73. On their own k-mesh, these sums have 0.34 states per eV and atom at the Fermi level.", "The resistivity times λ is 13.1 × 10⁻¹⁶ Ω m² along a, 40.8 along c and 46.1 along b, with a harmonic mean of 24.5."]}, "run_times": {"this_property": ["r²SCAN single point with band energies (6 atoms, 288 k-points, bands at 80 k-points): 12 s on 4 vCPUs (AMD EPYC).", "r²SCAN single point with band energies, 6 runs (6 atoms, 288 k-points): from 7 s (bands at 229 k-points) to 17 s (bands at 1,449 k-points) on 16 vCPUs, summing to 63 s.", "BoltzTraP2, band interpolation and Boltzmann transport, 4 runs (6 atoms, 4 bands): from 4 s (80 irreducible k-points) to 11 s (1,449 irreducible k-points) on 4 vCPUs, summing to 28 s.", "Together these used 19 vCPU-minutes."]}}